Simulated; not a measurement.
{"formula": "KSrCu2F8", "space_group": "I-4", "property": "relaxed structure and formation energy", "method": {"name": "r²SCAN", "program": "dft", "known_error": "On oxides and halides in our tests, it missed measured formation enthalpies by 0.07 eV per atom and volumes by 1% on average. Its competing phases and elements may have used any of our builds. Put on one zero, their energies agreed within 0.13 meV per atom in nine of ten, but about one magnetic run in fifty ended in another state."}, "notes": ["The hull is built from a list of measured and predicted phases of these elements, in the same method. Most of those were relaxed by a learned potential and then loosely by DFT, which in a few left the potential's cell as it was.", "In our tests the cohesive energies of 22 transition metals missed by 0.4 eV per atom on average, and a compound carries its elements' errors in proportion.", "A label such as Cu1 counts that element's sites, in the structure's order.", "The formation energy is relative to bcc K, fcc Sr (ferromagnetic in r²SCAN, unlike the real metal; the moments lower that metal by about 8 meV per Sr atom), fcc Cu and F₂ molecules.", "Our list of phases has no other structure of this formula, so none was compared.", "Without a U, r²SCAN can turn an insulating oxide or halide with moments into a metal.", "r²SCAN can give a metal moments that are too large, or that the real one lacks, and can choose the wrong order."], "caution": "Some of these results are doubtful; see the notes after them.", "structure": {"cell": {"a": 5.86, "c": 9.578}, "sites": [["K", "2a", 0, 0, 0], ["Sr", "2c", 0, 0.5, 0.25], ["Cu", "2b", 0, 0, 0.5], ["Cu", "2d", 0, 0.5, 0.75], ["F", "8g", -0.0195, 0.2993, 0.4906], ["F", "8g", 0.1431, 0.7886, 0.7662]], "relaxed_in": "r²SCAN", "before_relaxation": {"source": "a calculated one from the Alexandria database", "space_group": "I-4", "cell": {"a": 5.891, "c": 10.097}, "sites": [["K", "2a", 0, 0, 0], ["Sr", "2c", 0, 0.5, 0.25], ["Cu", "2b", 0, 0, 0.5], ["Cu", "2d", 0, 0.5, 0.75], ["F", "8g", 0.0483, 0.3022, 0.4815], ["F", "8g", 0.138, 0.7864, 0.767]]}}, "values": {"formation_energy_eV_per_atom": -2.541, "energy_above_hull_meV_per_atom": 93, "cohesive_energy_eV_per_atom": 4.0, "band_gap_eV": 0.0, "states_at_fermi_level_per_eV_per_atom": 0.16, "unenhanced_sommerfeld_coefficient_mJ_per_K2_per_mol_of_atoms": 0.38, "density_g_per_cm3": 4.1, "volume_Å3_per_atom": 13.7, "magnetic_order": "ferromagnetic", "kind_of_order_is_decided_in_this_method": false, "net_moment_μB_per_formula_unit": 1.0, "dimensions_of_bonding": 3, "is_polar": false, "nearest_neighbours_Å": {"Cu–F": 1.76, "Sr–F": 2.44, "K–F": 2.69}, "neighbours": {"K": "12 F (4 at 2.69, 4 at 3.05 and 4 at 3.26 Å) [4 more F at 3.71 Å]", "Sr": "8 F (4 at 2.44 and 4 at 2.59 Å)", "Cu1": "4 F at 1.76 Å [CuF₄ square]", "Cu2": "4 F at 1.89 Å [CuF₄ square]", "F1": "1 Cu at 1.76 Å, 1 Sr at 2.59 Å and 2 K at 3.05 and 3.26 Å", "F2": "1 Cu at 1.89 Å, 1 Sr at 2.44 Å and 1 K at 2.69 Å"}, "shortest_distances_of_other_pairs_Å": {"K–Sr": 3.78, "K–Cu": 3.78, "Sr–Cu": 3.78, "Cu–Cu": 3.78}, "lowest_mixture_of_other_formulas": [{"formula": "K3Cu5F15", "space_group": "P4/mbm", "share_of_atoms": 0.639, "formation_energy_eV_per_atom": -2.174, "structure_is_by_analogy": true}, {"formula": "SrF2", "space_group": "Fm-3m", "share_of_atoms": 0.25, "formation_energy_eV_per_atom": -4.24, "structure_is_from": "the Materials Project"}, {"formula": "CuF3", "space_group": "R-3c", "share_of_atoms": 0.111, "formation_energy_eV_per_atom": -1.662, "structure_is_from": "our own calculations"}], "energy_above_that_mixture_meV_per_atom": 93}, "notes_on_the_results": {"notes": ["DFT reaches this structure both by itself and after a learned potential has taken the relaxation's first steps. No distortion of lower symmetry was looked for, except any that an order of spins or orbitals brings, so the crystal may be unstable against one.", "The states at the Fermi level are averaged over about 0.1 eV. Its bands overlap so little that this average may be what gives it most of them, so they and the Sommerfeld coefficient are only rough.", "The crystal's relaxation moved far from the starting structure.", "Through its 8 F, Sr shares corners with 8 Cu. Through its 4 F, each Cu shares corners with 4 Sr. That count leaves out K.", "The magnetic order is undecided, since the lowest states are too close to rank with confidence.", "Any gap is under 0.05 eV, as the valence and conduction bands touch or nearly do."]}, "run_times": {"relaxation_and_ground_state": ["The learned potential PET-MAD, first guess at the structure, which DFT may not use (12 atoms): 13 s on 4 vCPUs (AMD EPYC).", "r²SCAN single point, 11 runs (12 atoms): from 6 s (5×5×5 k-mesh, light settings) to 11 s (75 k-points, spin-polarised, light settings) on 4 vCPUs (AMD EPYC), summing to 1.7 min.", "r²SCAN single point, 6 runs (spin-polarised): from 9 s (24 atoms, 64 k-points, light settings) to 45 s (24 atoms, 288 k-points) on 16 vCPUs (AMD EPYC), summing to 97 s.", "r²SCAN relaxation, 2 runs (12 atoms, spin-polarised): 13 s (5×5×5 k-mesh, 8 steps) and 19 s (245 k-points, 10 steps) on 16 vCPUs (AMD EPYC).", "r²SCAN single point with band energies, 4 runs (12 atoms, 576 k-points, spin-polarised): from 15 s (bands at 7 k-points) to 32 s (bands at 658 k-points) on 16 vCPUs (AMD EPYC), summing to 88 s.", "Together these used 66 vCPU-minutes."]}}